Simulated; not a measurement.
{"formula": "Ca3Ga2P4", "space_group": "Pnnm", "property": "dielectric response", "method": {"name": "r²SCAN perturbation theory, at 0 K", "program": "dft", "known_error": "In our tests against measurements, in r²SCAN, electronic permittivities of main-group and closed-shell compounds were typically 4% too high (65 crystals), and static ones under 20 were 4% off (85, mostly measured at room temperature)."}, "notes": ["In our tests on crystals that have gaps under 1.5 eV and no Pb or Bi, the electronic permittivity was up to 40% off.", "The indices and the reflectance, at normal incidence, hold well below the gap and above the vibrations, and the polarisability is by Clausius and Mossotti's relation. A single permittivity is a mean over directions, and the single index and the reflectance follow from the mean electronic permittivity. The principal indices are listed lowest first, and the birefringence is their spread.", "Tensors have x along a and y in the plane of a and b, and a Born tensor is that of the atom at its site's listed position, with a row for each direction of the field. An element's sites are numbered in the structure's order.", "The listed frequencies are harmonic, at Γ and transverse, with each degenerate set given once. Stability away from Γ wasn't calculated."], "caution": "Some of these results are doubtful; see the notes after them.", "structure": {"cell": {"a": 6.474, "b": 15.304, "c": 4.01}, "sites": [["Ca", "2a", 0, 0, 0], ["Ca", "4g", 0.2856, 0.1974, 0], ["Ga", "4g", 0.1304, 0.4148, 0], ["P", "4g", 0.2333, 0.5654, 0], ["P", "4g", 0.2507, 0.836, 0]], "relaxed_in": "r²SCAN", "starting_structure": "a calculated one from the Alexandria database"}, "values": {"static_permittivity": 16.4, "electronic_permittivity": 8.8, "ionic_permittivity": 7.57, "refractive_index": 2.97, "principal_refractive_indices": [2.872, 2.987, 3.038], "birefringence": 0.166, "reflectance_below_the_gap": 0.246, "electronic_polarisability_Å3_per_formula_unit": 34.3, "static_permittivity_tensor": [[18.3, 0, 0], [0, 15.4, 0], [0, 0, 15.4]], "electronic_permittivity_tensor": [[8.25, 0, 0], [0, 8.92, 0], [0, 0, 9.23]], "born_charges_e": [{"site": "Ca1", "mean": 2.2, "tensor": [[2.97, -0.06, 0], [-0.16, 1.49, 0], [0, 0, 2.15]]}, {"site": "Ca2", "mean": 2.48, "tensor": [[1.98, -0.52, 0], [-0.19, 3.17, 0], [0, 0, 2.3]]}, {"site": "Ga", "mean": 2.27, "tensor": [[1.99, -0.28, 0], [-0.42, 2.13, 0], [0, 0, 2.69]]}, {"site": "P1", "mean": -2.82, "tensor": [[-3.01, 0.06, 0], [0.32, -2.95, 0], [0, 0, -2.49]]}, {"site": "P2", "mean": -3.04, "tensor": [[-2.45, -0.19, 0], [-0.1, -3.09, 0], [0, 0, -3.58]]}], "infrared_active_frequencies_cm-1": [54, 92, 115, 134, 142, 158, 165, 166, 172, 199, 200, 220, 252, 258, 264, 276, 278, 292, 311, 317, 339, 368], "permittivity_that_each_adds": [0.0, 1.07, 0.32, 0.0, 0.03, 0.02, 0.02, 0.02, 0.01, 0.05, 1.31, 0.43, 0.32, 0.01, 0.69, 1.33, 1.13, 0.24, 0.02, 0.28, 0.18, 0.07], "other_optical_frequencies_cm-1": [77, 82, 83, 95, 115, 129, 130, 133, 137, 137, 144, 159, 180, 181, 191, 213, 214, 241, 244, 264, 270, 270, 277, 291, 312, 324, 339, 343, 351], "highest_polar_longitudinal_frequency_cm-1": 379}, "ground_state": {"method": "r²SCAN", "program": "dft", "energy_above_hull_meV_per_atom": 0, "magnetic_order": "none"}, "notes_on_the_results": {"notes": ["The k-mesh may be coarse for the vibrations. It wasn't refined further, since a small error in their forces would change the static permittivity by under 4%.", "The least direct gap is only 0.95 eV in r²SCAN, whose gaps are usually too narrow, so the electronic permittivity and the figures that grow with it may be too large. In our tests r²SCAN's ε∞ was 7% above measurement in GaAs, but 29% in Cu₂O, whose band edge has d states.", "Of the 7.57 that the ions add to the mean permittivity, 1.33 comes from the vibration at 276 cm⁻¹ (kinetic energy 61% P and 37% Ca), 1.31 from that at 200 cm⁻¹ (65% P and 30% Ca) and 1.13 from that at 278 cm⁻¹ (74% P and 21% Ga). The lowest vibration that adds 0.1 or more is at 92 cm⁻¹ (74% Ca, 15% Ga and 11% P), and adds 1.07. The polar vibrations' mean frequency, weighted by what each adds and taken over inverse squares, is 173 cm⁻¹.", "The lowest optical vibration's kinetic energy is 48% Ga, 36% P and 16% Ca, and the highest one's 73% P, 14% Ga and 13% Ca.", "The structure's symmetry forbids piezoelectricity.", "The remaining notes are on the crystal's structure and ground state.", "At its size, the gap in r²SCAN is typically 20 to 40% too narrow, by our tests, and can be under half the real one."]}, "run_times": {"this_property": ["r²SCAN DFPT Γ-point phonons, permittivity and Born charges with their ground state (18 atoms, 56 k-points, 416-point k-mesh for the density and further k-points of its own for the field's response): 11 min on 16 vCPUs (Intel Xeon)."]}}